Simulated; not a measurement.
{"formula": "BiOCl", "space_group": "P4/nmm", "property": "the gap's shift by zero-point motion and by warming, and its slope", "method": {"name": "the gap with temperature, starting from the crystal as relaxed in r²SCAN+rVV10", "program": "VASP 6.6.1; our DFT code; the learned potential PET-OMAD", "settings": {"functional": "r2SCAN"}, "run_in": "r²SCAN", "in_general": "Second-order perturbation theory (Allen, Heine and Cardona, non-adiabatic) shifts the ground state's band edges by PBEsol's or r²SCAN's harmonic phonons, corrected for long polar waves. Thermal expansion comes from a learned potential, which relaxes the crystal itself, and its effect from the ground state's method. Anharmonicity, spin–orbit coupling and excitons are omitted. PBE's zero-point shifts mostly lie within 25% of measured ones (Miglio and others, 2020), and slopes are usually too gentle. A run that names no functional takes r²SCAN where the tool allows that for the crystal, and otherwise PBEsol. In our tests on 15 crystals, r²SCAN's zero-point shifts were 40% over measured ones at the median. PBEsol's shifts are ABINIT's or Quantum ESPRESSO 7.5's, with our own pseudopotentials. r²SCAN's are VASP's, from displaced supercells. Our scripts join the sums and work out α, the expansion, supercells' force constants and, outside ABINIT, the longest waves."}, "values": {"zero-point_shift_of_the_gap_with_r²SCAN's_phonons_in_meV": null, "shift_of_the_gap_at_300_K_from_the_static_crystal's_with_r²SCAN's_phonons_in_meV": null, "change_of_the_gap_with_temperature_near_300_K_with_r²SCAN's_phonons_in_meV/K": null, "change_of_the_gap_with_temperature_near_300_K_at_a_fixed_lattice_with_r²SCAN's_phonons_in_meV/K": -0.446, "zero-point_shift_of_the_gap_at_a_fixed_lattice_with_r²SCAN's_phonons_in_meV": -218, "shift_of_the_gap_at_300_K_at_a_fixed_lattice_with_r²SCAN's_phonons_in_meV": -289, "band_gap_at_300_K_with_r²SCAN's_phonons_in_eV": null, "Fröhlich_coupling_α_of_the_more_strongly_coupled_carrier_with_r²SCAN's_phonons": 3.3}, "structure": {"origin_choice": 2, "cell": {"a": 3.887, "c": 7.377}, "sites": [["Bi", "2c", 0.25, 0.25, 0.17], ["O", "2a", 0.75, 0.25, 0], ["Cl", "2c", 0.25, 0.25, 0.6492]], "relaxed_in": "r²SCAN+rVV10", "starting_structure": "a measured one from the Crystallography Open Database"}, "notes_on_the_results": {"notes": ["The gap with temperature, by the non-adiabatic theory of Allen, Heine and Cardona in VASP, with r²SCAN's electrons and harmonic phonons in the ground state's own cell. Between the ground state's band edges this calculation has a gap of 3.03 eV.", "At a fixed lattice, zero-point motion moves the valence edge (at a point near k = (0.41, 0, 0.48)) by +138 meV and the conduction edge (at Z) by −80, and so the gap by −218. At 300 K these are +201, −88 and −289 meV.", "For comparison, the long-range field of polar phonons alone would bind a hole by 126 meV (α = 3.3, with ⟨√m⟩² = 1.3 electron masses), and an electron by 69 meV (α = 1.8, with ⟨√m⟩² = 0.37 electron masses). That is Fröhlich's αħω, with ε∞ = 5.6, ε₀ = 40.5 and a mean polar phonon of 39 meV. The Born charges and ε∞ are by perturbation theory in our DFT code, with r²SCAN.", "The phonons' mean energy is 27 meV. The atoms' root mean square displacements along one axis at 0 and 300 K are, in pm: O 5.5 and 8.6; Cl 5.8 and 10.9; Bi 3.2 and 8.7.", "The thermal expansion is by the quasi-harmonic approximation to first order, in the learned potential PET-OMAD, on a structure that the potential relaxed and DFT didn't. Put on the ground state's own cell, it changes the volume by +0.62% at 0 K and +1.93% at 300 K, by which temperature it has changed a by +0.57% and c by +0.78%. In r²SCAN+rVV10 that moves the gap by −17 and −46 meV, with a slope of −0.124 meV/K near 300 K. That expansion may be far off, as the learned potential that gives it has no dispersion, which layers, chains and molecules need.", "At a fixed lattice, the gap changes by −0.446 meV/K near 300 K. With the expansion's −17 and −46 meV, its shifts at 0 and 300 K would be −235 and −336 meV, with a slope of −0.570 meV/K, but those totals count as no value.", "The phonons were calculated in one supercell, of 96 atoms and with one wave vector for its electrons, and interpolated to a mesh of 20×20×12, with a correction for longer polar waves. Halving that mesh moves the shifts at 0 and 300 K by 30 and 10 meV, and the slope by 0.11 meV/K, so they are rough. The sum's broadening, of 20 meV, makes the polar phonons' part of the slope a tenth or two too steep. Spin–orbit coupling is left out, which with Bi can change an edge and its shift."]}, "run_times": {"this_calculation": ["Our DFT code, r²SCAN single point (6 atoms, 72 k-points): 2 s on 4 vCPUs (AMD EPYC).", "Our DFT code, r²SCAN DFPT permittivity and Born charges with their ground state (6 atoms, 72 k-points, 144-point k-mesh for the field's response in a reduced basis): 78 s on 4 vCPUs (AMD EPYC).", "The learned potential PET-OMAD, relaxation, and quasi-harmonic phonons in supercells (6-atom unit cell): 58 s on 4 vCPUs (Intel Xeon).", "Our DFT code, r²SCAN+rVV10 single point, 4 runs (6 atoms, 384 k-points): 4 s each on 4 vCPUs (AMD EPYC), summing to 16 s.", "Our DFT code, r²SCAN+rVV10 single point with band energies, 7 runs (6 atoms, 72 k-points): from 2 s (bands at 1 k-point) to 4 s (bands at 10 k-points) on 4 vCPUs (AMD EPYC), summing to 25 s."]}}